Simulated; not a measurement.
{"formula": "K2Cu(C2O4)2·4H2O", "space_group": "P2_1/c", "property": "magnetic ground state among collinear orders", "method": {"name": "r²SCAN+U+rVV10 (U = 3 eV on Cu)", "program": "dft", "known_error": "It can choose the wrong order, or give one to a crystal that really has none, and on three antiferromagnets of divalent Cu in our tests, r²SCAN with a U made the strongest coupling 1.3 to 1.9 times the measured one. Its competing phases and elements may have used any of our builds. Put on one zero, their energies agreed within 0.13 meV per atom in nine of ten, but about one magnetic run in fifty ended in another state."}, "notes": ["The moments are spins alone, and a site's is that within a sphere whose radius is about 0.4 of its atom's shortest bond.", "A label such as O2 counts that element's sites, in the structure's order.", "In our tests on ten oxides and oxychlorides of divalent Cu, the gap in r²SCAN with a U missed measured ones by 0.4 eV on average, and was from 1.0 too narrow to 0.4 too wide."], "caution": "Some of these results are doubtful; see the notes after them.", "structure": {"cell": {"a": 3.608, "b": 14.604, "c": 11.073, "beta": 105.7}, "sites": [["K", "4e", 0.2568, 0.136, 0.5115], ["Cu", "2a", 0, 0, 0], ["H", "4e", 0.1754, 0.7126, 0.3378], ["H", "4e", 0.3544, 0.6815, 0.4722], ["H", "4e", 0.4692, 0.1292, 0.2588], ["H", "4e", 0.4725, 0.7324, 0.2007], ["C", "4e", 0.0534, 0.5226, 0.7474], ["C", "4e", 0.2244, 0.0973, 0.8245], ["O", "4e", 0.1362, 0.5193, 0.8625], ["O", "4e", 0.1785, 0.0323, 0.1765], ["O", "4e", 0.1887, 0.7288, 0.424], ["O", "4e", 0.3033, 0.0921, 0.9446], ["O", "4e", 0.359, 0.1543, 0.7664], ["O", "4e", 0.347, 0.6724, 0.1902]], "relaxed_in": "r²SCAN+U+rVV10 (U = 3 eV on Cu)", "starting_structure": "a calculated one from the Materials Project"}, "values": {"magnetic_order": "ferromagnetic", "kind_of_order_is_decided_in_this_method": false, "net_moment_μB_per_formula_unit": 1.0, "magnetisation_T": 0.042, "site_moments_μB": {"Cu": 0.7, "O2": 0.05, "O4": 0.05}, "list_of_orders": [{"order": "spins opposed in all of the Cu–Cu pairs at 3.61 Å and half at 9.16 Å", "energy_meV_per_magnetic_atom": -0.1}, {"order": "spins opposed in all of the Cu–Cu pairs at 3.61 Å and all at 9.16 Å", "energy_meV_per_magnetic_atom": -0.1}, {"order": "spins opposed in all of the Cu–Cu pairs at 3.61 Å and none at 9.16 Å", "energy_meV_per_magnetic_atom": -0.1}, {"order": "spins opposed in none of the Cu–Cu pairs at 3.61 Å and all at 9.16 Å", "energy_meV_per_magnetic_atom": 0.0}, {"order": "parallel spins", "energy_meV_per_magnetic_atom": 0}]}, "ground_state": {"method": "r²SCAN+U+rVV10", "program": "dft", "energy_above_hull_meV_per_atom": 49}, "notes_on_the_results": {"notes": ["By their coarse meshes of k-points, the list's energies can be several meV off.", "The lowest orders that were compared lie within 1 meV per magnetic atom of each other, so in this method the crystal would order only below about 10 K, if at all, unless other pairs of spins couple more strongly.", "The lowest calculated mixture of competing phases rests on the fitted energy of Cu, with which that metal's compounds are usually off by 0.1 eV for each of its atoms, and seldom by over 0.3. Alloys and other metal-rich compounds of Cu are left out in r²SCAN+U+rVV10, and one of them might lower the mixture.", "The magnetic order is undecided, since the lowest states are too close to rank with confidence. One of them has opposed spins and no net moment, and the values are for another.", "This is the lowest state found from 12 collinear starts. The list's distances and energies, per Cu, are from rougher runs with fewer k-points, on the structure relaxed from parallel spins. The differences below zero are too small for those runs to tell, and the lowest had no final run. The list leaves out further states, from 0.0 up.", "The electrons with a U may settle in several states, and this is the lowest that a search found in this cell."]}}